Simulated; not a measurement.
{"formula": "Ba2Cu(BO3)2", "space_group": "C2/m", "property": "electronic permittivity and Born charges", "method": {"name": "HSE06 perturbation theory, with the ions held, on the structure from r²SCAN, in its magnetic order and averaged over that order's domains", "program": "dft", "known_error": "In our tests of HSE06 on 15 magnetic insulators, beside four in which it gave no value or didn't finish, the electronic permittivity was typically 6% from the measured one, and no crystal's mean error was much over 10%, except in two compounds of Eu, whose values were 20 and 51% too high."}, "notes": ["The indices and the reflectance, at normal incidence, hold well below the gap and above the vibrations, and the polarisability is by Clausius and Mossotti's relation. A single permittivity is a mean over directions, and the single index and the reflectance follow from the mean electronic permittivity. The principal indices are listed lowest first, and the birefringence is their spread.", "Tensors have x along a and y in the plane of a and b, and a Born tensor is that of the atom at its site's listed position, with a row for each direction of the field. An element's sites are numbered in the structure's order.", "The structure's stability wasn't tested in HSE06.", "The remaining notes are on the crystal's structure and ground state.", "r²SCAN can choose the wrong magnetic order, or give one to a crystal that really has none."], "caution": "The crystal's structure or ground state is in some doubt; see the notes after the results.", "values": {"electronic_permittivity": 3.22, "refractive_index": 1.79, "principal_refractive_indices": [1.741, 1.764, 1.876], "birefringence": 0.136, "reflectance_below_the_gap": 0.081, "electronic_polarisability_Å3_per_formula_unit": 15.2, "electronic_permittivity_tensor": [[3.08, 0, 0.04], [0, 3.52, 0], [0.04, 0, 3.06]], "born_charges_e": [{"site": "Ba", "mean": 2.7, "tensor": [[2.67, 0, 0.19], [0, 2.65, 0], [0.14, 0, 2.78]]}, {"site": "Cu", "mean": 1.78, "tensor": [[0.77, 0, -0.2], [0, 2.58, 0], [-0.22, 0, 1.99]]}, {"site": "B", "mean": 2.08, "tensor": [[2.65, 0, 0.41], [0, 2.99, 0], [0.18, 0, 0.6]]}, {"site": "O1", "mean": -1.92, "tensor": [[-2.33, 0, -0.34], [0, -1.9, 0], [-0.17, 0, -1.52]]}, {"site": "O2", "mean": -1.88, "tensor": [[-1.68, 0.32, -0.08], [0.33, -2.52, -0.05], [-0.02, 0, -1.43]]}]}, "structure": {"cell": {"a": 10.695, "b": 5.044, "c": 6.171, "beta": 115.59}, "sites": [["Ba", "4i", 0.1945, 0, 0.6961], ["Cu", "2a", 0, 0, 0], ["B", "4i", 0.4816, 0, 0.2233], ["O", "4i", 0.3447, 0, 0.1709], ["O", "8j", 0.0561, 0.2644, 0.255]], "relaxed_in": "r²SCAN", "starting_structure": "a calculated one from the Alexandria database"}, "ground_state": {"method": "r²SCAN", "program": "dft", "energy_above_hull_meV_per_atom": 6, "magnetic_order": "antiferromagnetic"}, "notes_on_the_results": {"notes": ["The remaining notes are on the crystal's structure and ground state.", "The crystal lies 6 meV per atom above another structure of this formula, one from the Materials Project in space group Pnma.", "Without a U, the gap in r²SCAN of a compound with moments on an open d shell can be several times too narrow."]}, "run_times": {"this_property": ["HSE06 single point (22 atoms, 18 k-points, spin-polarised): 21 s on 16 vCPUs (Intel Xeon).", "HSE06 DFPT permittivity and Born charges with their ground state (22 atoms, 18 k-points, further k-points of its own for the field's response, spin-polarised): 4.9 min on 32 vCPUs (AMD EPYC).", "Together these used 2.7 vCPU-hours."]}}